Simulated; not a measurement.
{"material": "amorphous Ga₆₈In₃₂ oxide", "nominal_atomic_percent": {"Ga": 27.2, "In": 12.8, "O": 60.0}, "how_its_cells_were_made": "The learned potential PET-MAD-S 1.6 cooled 6 melts of about 100 atoms (starting temperature 3100 to 3400 K) at 68 to 74 K/ps, with its pressure corrected to DFT's, to 45% of their starting temperature, and then to 300 K in a few ps. VASP, in r²SCAN+rVV10 without spin, then relaxed each glass's atoms and volume at 0 K. Springs kept the hot anions from pairing. So fast a quench leaves more disorder than a real glass has, and the composition may really crystallise or unmix.", "cell": "Number 1 of 6. One cell's values scatter about the glass's.", "atoms_in_the_cell": {"Ga": 27, "In": 13, "O": 60}, "structure": {"method": "A learned potential's quench, last relaxed in r²SCAN+rVV10 by our DFT code.", "cubic_cell_side_angstrom": 10.753, "positions_angstrom": {"Ga": [[4.51, 0.2, 2.13], [2.68, 9.68, 7.19], [9.69, 0.1, 8.34], [6.97, 7.07, 9.37], [2.99, 10.65, 4.69], [10.26, 10.26, 5.47], [7.12, 2.3, 1.84], [9.56, 3.23, 8.54], [1.2, 1.85, 6.84], [5.03, 7.99, 5.64], [7.93, 8.57, 6.59], [6.31, 4.2, 4.08], [2.37, 3.6, 8.88], [2.04, 3.21, 1.26], [6.04, 0.93, 4.62], [4.21, 8.87, 9.83], [9.78, 6.48, 8.08], [3.91, 2.92, 5.73], [0.64, 4.54, 5.98], [1.15, 8.48, 9.37], [0.47, 5.36, 10.23], [2.92, 6.64, 7.5], [4.14, 5.76, 10.02], [4.85, 2.57, 0.04], [2.07, 6.41, 1.6], [6.74, 5.25, 0.85], [7.52, 6.74, 3.9]], "In": [[2.14, 0.48, 9.98], [6.54, 4.7, 7.22], [9.97, 1.62, 0.91], [10.16, 4.25, 2.88], [5.27, 7.86, 2.11], [9.42, 7.21, 1.4], [8.11, 9.81, 2.99], [0.99, 9.57, 2.19], [10.71, 7.23, 4.54], [8.74, 2.16, 5.41], [6.52, 1.48, 7.89], [6.84, 10.43, 10.5], [3.36, 5.72, 4.06]], "O": [[10.19, 1.05, 6.67], [7.88, 0.61, 1.3], [6.17, 8.81, 6.74], [2.88, 10.52, 2.9], [9.77, 1.71, 9.52], [10.6, 5.45, 1.18], [2.1, 3.06, 5.7], [3.66, 10.21, 8.63], [3.62, 9.2, 5.63], [6.86, 5.24, 2.7], [7.99, 3.09, 7.5], [2.42, 9.01, 10.62], [3.36, 7.29, 2.67], [4.26, 1.24, 5.0], [1.19, 3.61, 10.32], [5.23, 3.05, 7.01], [6.98, 2.46, 3.88], [2.68, 4.7, 2.13], [7.88, 10.71, 8.71], [3.99, 6.47, 6.05], [7.36, 7.96, 2.27], [4.53, 4.05, 4.4], [9.71, 4.94, 9.14], [0.61, 10.19, 8.84], [5.66, 7.23, 4.12], [5.63, 1.25, 9.73], [5.18, 6.29, 0.68], [9.66, 9.25, 1.7], [0.79, 7.52, 2.3], [6.02, 5.54, 8.97], [9.29, 6.18, 3.37], [8.42, 8.19, 4.82], [10.61, 7.23, 9.6], [4.01, 7.23, 8.89], [7.95, 6.4, 0.06], [2.23, 6.17, 10.52], [1.34, 5.6, 4.57], [10.04, 3.65, 4.87], [7.17, 5.22, 5.35], [5.3, 1.8, 1.83], [2.1, 5.07, 7.8], [1.78, 8.11, 7.61], [8.08, 7.13, 7.86], [0.59, 9.23, 4.4], [9.19, 0.39, 4.21], [2.32, 1.86, 8.34], [10.46, 6.19, 6.44], [0.24, 3.37, 7.41], [6.12, 8.63, 9.74], [0.62, 2.65, 2.23], [6.46, 3.5, 0.45], [4.91, 9.66, 0.87], [3.14, 1.85, 0.54], [0.77, 0.3, 0.8], [3.97, 3.94, 9.79], [1.8, 0.19, 6.1], [5.93, 10.34, 3.39], [9.54, 9.38, 6.96], [8.77, 3.09, 1.79], [7.14, 0.84, 6.04]]}}, "density": {"method": "The volume that VASP's r²SCAN+rVV10 gave after the learned potential's quench.", "known_error": "It was 4% from the measured density (root mean square) in 45 oxide glasses and dense films.", "g_per_cm3": 5.79}, "thermal_conductivity": {"method": "Calculated by the harmonic theory of Allen and Feldman, in r²SCAN+rVV10 without spin, by our plane-wave PAW DFT code. That relaxed the cell's atoms again at its volume, to 0.003 eV/Å, and found its force constants by perturbation theory, at 500 eV and Γ. They were interpolated to 4×4×4 wavevectors, with the long-ranged forces of the Born charges. A mode's diffusivity sums its couplings to the others by the heat flux, and we gave that sum's delta function a Gaussian's standard deviation of 1 meV, which is four spacings of the lower half of the modes. The modes have Bose–Einstein statistics, and the structure is frozen at every temperature. Anharmonicity, the long free paths of sound waves, any electrons' heat and a film's interfaces are left out.", "known_error": "It usually reads low, and it failed its check on films. For about 55 bulk oxide glasses at room temperature, it gave a median 0.8 of the measured value, and 0.65 to 1.1 for eight in ten. About a quarter of those were measured as diffusivities, which we multiplied by our own heat capacities. For 19 oxide and nitride films the median was 0.8 too, but that range was 0.5 to 1.6, and it predicted the changes between one laboratory's films no better than assuming none. In–Zn and In–Ga–Zn oxides read 0.45 to 0.75, and no oxide of Hf or Zr could be checked. Other temperatures are nearly unchecked, and the cold values can be much lower still, as Si₃N₄'s was at 100 K.", "at_300_k_w_per_m_k": 0.77, "along_x_y_and_z_at_300_k_w_per_m_k": [0.787, 0.776, 0.746], "by_temperature_w_per_m_k": {"100 K": 0.43, "150 K": 0.566, "200 K": 0.659, "250 K": 0.724, "300 K": 0.77, "400 K": 0.827, "500 K": 0.858, "600 K": 0.877}}, "dielectric_response": {"method": "Perturbation theory in r²SCAN+rVV10 by our DFT code, on a shifted 2×2×2 mesh, with the ions' part from the harmonic modes at Γ. One soft mode can dominate that part in a cell.", "known_error": "These weren't themselves checked against measurements. In 356 oxide cells both constants were a median 2% above those of a method in VASP, whose static constant erred by about 25% against measured oxides. That one was 1.6 to 1.8 times too high for five of nine films with much La or Zr, and only 0.4 to 0.6 of the four highest measured constants, those of Nb₂O₅, SrTa₂O₆, LaLuO₃ and a bismuth borate.", "electronic_dielectric_constant": 3.88, "static_dielectric_constant": 13.4, "mean_born_charges_e": {"Ga": 2.93, "In": 3.23, "O": -2.02}}, "run_times": ["r²SCAN+rVV10 relaxation, perturbation theory with a field and Allen–Feldman sums in our DFT code (100 atoms): 630 s on 16 vCPUs (AMD EPYC)."]}